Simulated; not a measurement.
{"material": "amorphous Al₀.₉Ta₀.₁O₁.₆ on monolayer MoS₂", "family": "amorphous insulators on monolayer channels", "design": {"channel": "MoS2", "host": "Al", "guest": "Ta", "share": 0.1, "nitrogen": 0}, "what": "one periodic stack of amorphous Al₀.₉Ta₀.₁O₁.₆ and monolayer MoS₂, with two interfaces", "formula": "Al45Mo12Ta5H8O84S24", "method": "A stack is periodic, with one perfect trigonal prismatic sheet of 12 formula units between the two faces of a film of the insulator. The film was melted and quenched alone by the learned potential PET-MAD, with every mass set to 25 u, and four hydrogens on each face, which extra anions balance (two H₂O in an oxide). Restraints kept it within 21 Å, the anions apart, and each hydrogen on an anion near its face. That potential, with D3's dispersion, laid the sheet on the film and set the stack's height. Then r²SCAN+rVV10 relaxed its atoms for up to about eight steps at Γ, and r²SCAN at one other k-point lined up the sheet and the film's middle by the potentials at their atoms. The insulator's edges are medians over 6 cells of the glass alone, which PET-MAD quenched and r²SCAN relaxed. They are from PBE0 with 1/ε∞ of exact exchange, in one snapshot of PET-MAD's zero-point and 300 K vibrations. The sheet is cut from the 2H crystal, as r²SCAN+rVV10 relaxes that. Its edges are the free sheet's in HSE06, each moved as spin–orbit coupling moves r²SCAN's. The code is our DFT code, but for the crystal, the spin–orbit shifts and the glass's ε∞, which are VASP's.", "check_against_measurements": {"summary": "This method failed its check, against 20 barriers for holes by photoemission on MoS₂ and WS₂ of one or more layers. A change of insulator was 1.31 eV off (root mean square), where 0.5 was allowed and predicting no change gives 1.28. The values were 1.0 eV off, and the worst, one each of TiO₂ and ZnO, 2.5 eV. Three changes of channel on silica were 0.95 eV off, against 0.57. Six conduction edges by internal photoemission were from 0.4 eV too low to 1.4 eV too high. These figures are from before hydrogen was tethered to the anions in the melt. The channel's gap, which the barrier for electrons subtracts, is unchecked, as are the density, the permittivity and the bonds.", "properties": {}}, "caveats": ["The barriers rest on the dipoles of the film's faces, which the potential and the assumed amount of hydrogen set, and the standard errors leave that out. The potential feels no long-range field, and nothing keeps a film unpolarised. So a stack's barriers are for the film's middle, between faces whose own can differ by 2 eV. An insulator that is grown on a sheet may meet it quite differently, and its screening of the sheet's gap isn't included.", "A stack has a gap if r²SCAN gives it over 0.3 eV at its one k-point. The others are averaged in, and the mean is unsound if they are the majority.", "By our own rule, a cell is partly crystallised if its cations' strongest Bragg peak is over half a perfect crystal's. Glassy ones have 0.15 to 0.4 of it, and some lie between.", "The hybrid's gaps of these glasses can miss those of real films by about 2 eV either way. Silica's is 9.9 eV against a measured 8.9 (Afanas'ev and Stesmans, 2000).", "The quick quench leaves defects in some films, such as molecules of water, or silicon with under four anions."], "against_photoemission": "This very pair wasn't compared. In the check's Al₂O₃ on monolayer MoS₂, the insulator's conduction edge over the channel's valence edge is 0.31 eV above one group's measured value, and the barrier for holes is 0.61 eV below one group's measured value. In the check's Al₂O₃ on multilayer MoS₂, the barrier for holes is within 0.1 eV of the median of 2 series of measurements (whose values span 0.0 eV). This design may miss by another amount.", "this_stack": {"electron_barrier_ev": 2.472, "hole_barrier_ev": 2.595, "r2scan_gap_at_one_k_point_ev": 2.113}, "mean_of_all_stacks": {"electron_barrier_ev": 2.095, "hole_barrier_ev": 2.972, "percent_with_a_gap": 100.0}, "partly_crystallised": false, "strongest_bragg_peak_of_the_cations": 0.283, "closest_pair_across_without_hydrogen": {"atoms": "S–O", "angstrom": 2.77}, "hydrogens_on_no_anion": 0, "oxygens_with_two_or_more_hydrogens": 0, "quench_ps": 15.0, "structure_from_learned_potential": {"lattice_angstrom": [[11.0, 0.0, 0.0], [-5.5, 9.526, 0.0], [0.0, 0.0, 23.855]], "sites_fractional": [["Mo", 0.161, 0.6578, 0.0719], ["S", 0.8274, 0.3253, 0.0069], ["S", 0.8285, 0.3249, 0.1372], ["Mo", 0.3283, 0.9919, 0.0722], ["S", 0.994, 0.6564, 0.0063], ["S", 0.9957, 0.6599, 0.1371], ["Mo", 0.1618, 0.1583, 0.0717], ["S", 0.8276, 0.8237, 0.0059], ["S", 0.8326, 0.8277, 0.135], ["Mo", 0.3262, 0.4903, 0.0721], ["S", 0.9961, 0.1596, 0.0061], ["S", 0.9945, 0.1581, 0.1365], ["Mo", 0.4943, 0.8255, 0.0719], ["S", 0.1612, 0.4915, 0.0068], ["S", 0.1601, 0.4911, 0.1371], ["Mo", 0.4933, 0.3238, 0.074], ["S", 0.1636, 0.993, 0.0061], ["S", 0.1616, 0.9919, 0.1368], ["Mo", 0.6608, 0.6578, 0.0721], ["S", 0.3292, 0.3251, 0.0073], ["S", 0.3253, 0.3242, 0.1381], ["Mo", 0.8288, 0.9927, 0.0708], ["S", 0.4936, 0.6575, 0.0071], ["S", 0.4926, 0.6581, 0.1365], ["Mo", 0.6615, 0.1585, 0.0722], ["S", 0.3279, 0.8253, 0.0073], ["S", 0.3275, 0.8251, 0.1371], ["Mo", 0.8279, 0.4915, 0.0725], ["S", 0.4952, 0.1596, 0.0079], ["S", 0.495, 0.1569, 0.1382], ["Mo", 0.9972, 0.8252, 0.0707], ["S", 0.6579, 0.489, 0.0093], ["S", 0.6621, 0.4932, 0.1387], ["Mo", 0.9949, 0.3251, 0.0717], ["S", 0.6607, 0.9924, 0.0064], ["S", 0.6627, 0.9919, 0.1368], ["O", 0.0367, 0.1149, 0.3743], ["Al", 0.7665, 0.0646, 0.6909], ["O", 0.6049, 0.9324, 0.4736], ["O", 0.0106, 0.0878, 0.8304], ["Al", 0.2007, 0.4582, 0.7752], ["Al", 0.6514, 0.3598, 0.8747], ["Al", 0.0962, 0.4977, 0.3278], ["O", 0.8551, 0.3156, 0.6058], ["O", 0.0117, 0.5778, 0.3599], ["Al", 0.1114, 0.7484, 0.3988], ["O", 0.7724, 0.6472, 0.7165], ["Al", 0.5277, 0.6881, 0.6013], ["Al", 0.4769, 0.7878, 0.5083], ["O", 0.4483, 0.0952, 0.6143], ["O", 0.2054, 0.0198, 0.831], ["O", 0.5242, 0.377, 0.4931], ["O", 0.7043, 0.0471, 0.8559], ["Al", 0.5916, 0.5501, 0.5214], ["O", 0.6753, 0.9431, 0.7467], ["Al", 0.6538, 0.1981, 0.6015], ["Al", 0.2991, 0.8061, 0.755], ["O", 0.3525, 0.2857, 0.6141], ["O", 0.0323, 0.3945, 0.8029], ["O", 0.2755, 0.3537, 0.797], ["O", 0.6793, 0.1834, 0.5271], ["O", 0.0772, 0.4465, 0.5296], ["Al", 0.2671, 0.6058, 0.6782], ["O", 0.3225, 0.1806, 0.4172], ["O", 0.1213, 0.1365, 0.7204], ["O", 0.1767, 0.4192, 0.7028], ["O", 0.6404, 0.0597, 0.645], ["O", 0.2416, 0.9018, 0.4409], ["Ta", 0.865, 0.3708, 0.7728], ["O", 0.2487, 0.0601, 0.3284], ["O", 0.5334, 0.8592, 0.3602], ["O", 0.3172, 0.6667, 0.4787], ["Al", 0.3744, 0.4999, 0.3602], ["O", 0.429, 0.9628, 0.7916], ["Al", 0.1952, 0.9322, 0.5075], ["O", 0.2327, 0.8895, 0.5768], ["O", 0.2451, 0.8246, 0.3391], ["Al", 0.793, 0.0169, 0.4823], ["O", 0.5073, 0.1931, 0.8742], ["O", 0.8998, 0.2341, 0.7164], ["O", 0.0994, 0.0301, 0.6126], ["O", 0.0307, 0.6349, 0.4572], ["Al", 0.8326, 0.7641, 0.2764], ["Al", 0.3348, 0.2805, 0.4768], ["O", 0.6079, 0.4464, 0.8162], ["O", 0.4851, 0.8469, 0.2595], ["O", 0.5538, 0.3828, 0.6975], ["Al", 0.9695, 0.0857, 0.5839], ["O", 0.0919, 0.2654, 0.6121], ["O", 0.2468, 0.5604, 0.3761], ["Al", 0.1881, 0.1572, 0.7905], ["Al", 0.8898, 0.9029, 0.8173], ["Ta", 0.642, 0.453, 0.3472], ["O", 0.69, 0.7705, 0.2412], ["Al", 0.1179, 0.8337, 0.838], ["Al", 0.2217, 0.1926, 0.3617], ["O", 0.2039, 0.6155, 0.2736], ["O", 0.0318, 0.8082, 0.6758], ["Al", 0.617, 0.0307, 0.7925], ["Al", 0.0145, 0.9691, 0.6822], ["O", 0.5198, 0.3171, 0.3026], ["O", 0.2645, 0.3673, 0.4232], ["Al", 0.0536, 0.241, 0.6859], ["O", 0.8983, 0.8994, 0.7435], ["Al", 0.4534, 0.9356, 0.6282], ["O", 0.5521, 0.6841, 0.5227], ["O", 0.741, 0.5269, 0.9035], ["O", 0.4994, 0.5847, 0.7463], ["Al", 0.7849, 0.6253, 0.8426], ["O", 0.1255, 0.7733, 0.769], ["Al", 0.9527, 0.2222, 0.3787], ["Al", 0.893, 0.309, 0.5322], ["Ta", 0.4753, 0.4027, 0.7619], ["O", 0.2992, 0.3409, 0.3165], ["Al", 0.2868, 0.1008, 0.5959], ["O", 0.0026, 0.3678, 0.4286], ["Al", 0.3451, 0.0413, 0.3898], ["O", 0.2839, 0.6385, 0.7571], ["O", 0.2192, 0.7859, 0.8756], ["O", 0.472, 0.823, 0.5802], ["O", 0.7889, 0.8577, 0.3295], ["Al", 0.9261, 0.6236, 0.5152], ["Ta", 0.1953, 0.4764, 0.4684], ["O", 0.948, 0.7979, 0.8519], ["Al", 0.952, 0.4847, 0.6322], ["O", 0.4504, 0.6366, 0.3094], ["Al", 0.6045, 0.0032, 0.4052], ["O", 0.9477, 0.6148, 0.5877], ["O", 0.9072, 0.491, 0.7033], ["O", 0.5762, 0.5494, 0.5954], ["O", 0.8732, 0.555, 0.7959], ["O", 0.2897, 0.3949, 0.5213], ["O", 0.2702, 0.1168, 0.521], ["Al", 0.6511, 0.3247, 0.51], ["Al", 0.1302, 0.8883, 0.3087], ["O", 0.1314, 0.6166, 0.6431], ["O", 0.8488, 0.9051, 0.4469], ["O", 0.9942, 0.3205, 0.3188], ["O", 0.9207, 0.1641, 0.5219], ["Ta", 0.6831, 0.7467, 0.7311], ["O", 0.3718, 0.1999, 0.772], ["O", 0.793, 0.1006, 0.4109], ["O", 0.9, 0.0449, 0.6559], ["Al", 0.857, 0.82, 0.5069], ["Al", 0.535, 0.3914, 0.6264], ["Al", 0.1025, 0.7582, 0.6193], ["O", 0.7397, 0.3986, 0.3983], ["Al", 0.9454, 0.6663, 0.7312], ["O", 0.7953, 0.3313, 0.8568], ["Al", 0.3597, 0.7449, 0.3192], ["Al", 0.9141, 0.4718, 0.4205], ["O", 0.5166, 0.0914, 0.3975], ["O", 0.7659, 0.5934, 0.2989], ["O", 0.8363, 0.4301, 0.4982], ["O", 0.352, 0.5599, 0.6243], ["Al", 0.6075, 0.8019, 0.3038], ["O", 0.6412, 0.3509, 0.5861], ["O", 0.0185, 0.8374, 0.3723], ["O", 0.5351, 0.516, 0.3863], ["O", 0.0145, 0.8235, 0.5142], ["Al", 0.9216, 0.9267, 0.3805], ["O", 0.7192, 0.7478, 0.8183], ["O", 0.6876, 0.2038, 0.7658], ["O", 0.634, 0.7766, 0.6596], ["O", 0.3544, 0.8212, 0.6833], ["Al", 0.3912, 0.0921, 0.8235], ["O", 0.8284, 0.927, 0.5506], ["O", 0.7688, 0.6349, 0.5029], ["O", 0.007, 0.8478, 0.2577], ["Al", 0.2671, 0.3845, 0.5954], ["H", 0.3783, 0.3345, 0.2982], ["H", 0.6266, 0.7067, 0.2134], ["H", 0.5094, 0.9431, 0.2536], ["H", 0.2325, 0.5803, 0.2422], ["H", 0.9732, 0.1503, 0.8344], ["H", 0.2419, 0.8013, 0.9147], ["H", 0.6585, 0.0064, 0.8908], ["H", 0.7676, 0.2323, 0.8638]]}, "structure_after_r2scan": {"lattice_angstrom": [[11.0, 0.0, 0.0], [-5.5, 9.526, 0.0], [0.0, 0.0, 23.855]], "sites_fractional": [["Mo", 0.1428, 0.5749, 0.0678], ["S", 0.81, 0.2418, 0.0024], ["S", 0.8103, 0.2425, 0.1334], ["Mo", 0.3102, 0.9086, 0.0683], ["S", 0.9763, 0.5746, 0.0017], ["S", 0.9766, 0.5755, 0.1332], ["Mo", 0.1433, 0.0754, 0.0682], ["S", 0.8105, 0.7426, 0.0022], ["S", 0.8121, 0.7412, 0.1323], ["Mo", 0.3104, 0.4087, 0.0683], ["S", 0.9772, 0.0755, 0.0024], ["S", 0.9764, 0.075, 0.1338], ["Mo", 0.4775, 0.7422, 0.0678], ["S", 0.1437, 0.4083, 0.0026], ["S", 0.1433, 0.4088, 0.1335], ["Mo", 0.4759, 0.2407, 0.0691], ["S", 0.1444, 0.9099, 0.0024], ["S", 0.1433, 0.9082, 0.1333], ["Mo", 0.6441, 0.5746, 0.0672], ["S", 0.3106, 0.242, 0.003], ["S", 0.3091, 0.2417, 0.1341], ["Mo", 0.8108, 0.9089, 0.0679], ["S", 0.4771, 0.5749, 0.0023], ["S", 0.4784, 0.576, 0.1332], ["Mo", 0.6433, 0.0756, 0.068], ["S", 0.3103, 0.7419, 0.0029], ["S", 0.31, 0.741, 0.1333], ["Mo", 0.8099, 0.4085, 0.0677], ["S", 0.4762, 0.0751, 0.0029], ["S", 0.4766, 0.0742, 0.1343], ["Mo", 0.9775, 0.7417, 0.0672], ["S", 0.6402, 0.4039, 0.003], ["S", 0.6441, 0.4092, 0.1337], ["Mo", 0.9768, 0.2418, 0.068], ["S", 0.6439, 0.9094, 0.0023], ["S", 0.6441, 0.9095, 0.133], ["O", 0.0352, 0.1317, 0.3756], ["Al", 0.7744, 0.0925, 0.6903], ["O", 0.6063, 0.9516, 0.4744], ["O", 0.0215, 0.1142, 0.8307], ["Al", 0.2106, 0.4836, 0.7763], ["Al", 0.6568, 0.3867, 0.8775], ["Al", 0.0898, 0.5156, 0.3302], ["O", 0.8616, 0.3398, 0.6065], ["O", 0.0012, 0.5902, 0.3637], ["Al", 0.1103, 0.7682, 0.4001], ["O", 0.7824, 0.6727, 0.7162], ["Al", 0.5353, 0.7096, 0.6021], ["Al", 0.4811, 0.8065, 0.5095], ["O", 0.4552, 0.1174, 0.6123], ["O", 0.2156, 0.0448, 0.8319], ["O", 0.5279, 0.3987, 0.4919], ["O", 0.7149, 0.068, 0.856], ["Al", 0.596, 0.5682, 0.5228], ["O", 0.6838, 0.9698, 0.7457], ["Al", 0.6606, 0.2232, 0.5969], ["Al", 0.3084, 0.8319, 0.7554], ["O", 0.3593, 0.3073, 0.614], ["O", 0.0417, 0.4219, 0.804], ["O", 0.286, 0.379, 0.7972], ["O", 0.694, 0.2106, 0.5227], ["O", 0.0889, 0.4698, 0.5321], ["Al", 0.2746, 0.6287, 0.6789], ["O", 0.3299, 0.2037, 0.4168], ["O", 0.1308, 0.1616, 0.721], ["O", 0.1849, 0.4429, 0.7041], ["O", 0.6502, 0.0868, 0.6428], ["O", 0.2426, 0.9248, 0.4404], ["Ta", 0.8735, 0.3972, 0.7745], ["O", 0.2459, 0.0762, 0.3296], ["O", 0.5313, 0.8739, 0.3603], ["O", 0.3236, 0.6861, 0.4787], ["Al", 0.3684, 0.5155, 0.3605], ["O", 0.4385, 0.9876, 0.7928], ["Al", 0.1976, 0.9542, 0.5074], ["O", 0.2362, 0.9114, 0.5761], ["O", 0.2389, 0.8367, 0.3393], ["Al", 0.7947, 0.0397, 0.4843], ["O", 0.5139, 0.2189, 0.8765], ["O", 0.908, 0.2599, 0.7175], ["O", 0.1057, 0.0532, 0.6131], ["O", 0.0402, 0.6601, 0.46], ["Al", 0.8274, 0.7719, 0.2796], ["Al", 0.3399, 0.3012, 0.477], ["O", 0.6177, 0.4693, 0.8159], ["O", 0.483, 0.8607, 0.2591], ["O", 0.563, 0.4052, 0.6968], ["Al", 0.9767, 0.1084, 0.5848], ["O", 0.0998, 0.2896, 0.6128], ["O", 0.2424, 0.5768, 0.3774], ["Al", 0.1989, 0.1831, 0.7912], ["Al", 0.8986, 0.9296, 0.818], ["Ta", 0.6389, 0.467, 0.3572], ["O", 0.6821, 0.7682, 0.2425], ["Al", 0.1271, 0.8588, 0.8397], ["Al", 0.2206, 0.2103, 0.3637], ["O", 0.1982, 0.6297, 0.275], ["O", 0.0432, 0.8353, 0.6777], ["Al", 0.6264, 0.0546, 0.7933], ["Al", 0.024, 0.9944, 0.683], ["O", 0.5243, 0.331, 0.3122], ["O", 0.2587, 0.3797, 0.4227], ["Al", 0.0615, 0.2653, 0.6866], ["O", 0.9072, 0.9247, 0.7443], ["Al", 0.4642, 0.9611, 0.6286], ["O", 0.5589, 0.705, 0.5236], ["O", 0.7433, 0.5554, 0.9048], ["O", 0.5099, 0.6097, 0.7469], ["Al", 0.7934, 0.653, 0.8438], ["O", 0.1352, 0.7988, 0.7704], ["Al", 0.9531, 0.2408, 0.3811], ["Al", 0.9039, 0.3332, 0.5335], ["Ta", 0.4857, 0.4269, 0.7615], ["O", 0.2941, 0.3561, 0.3167], ["Al", 0.2927, 0.1228, 0.5953], ["O", 0.0019, 0.3847, 0.4323], ["Al", 0.3483, 0.0627, 0.3897], ["O", 0.2932, 0.664, 0.7572], ["O", 0.2265, 0.8069, 0.8762], ["O", 0.4784, 0.844, 0.5813], ["O", 0.7857, 0.8736, 0.3294], ["Al", 0.9346, 0.6503, 0.5183], ["Ta", 0.2001, 0.4961, 0.4696], ["O", 0.9574, 0.8251, 0.8528], ["Al", 0.9582, 0.5084, 0.6336], ["O", 0.4439, 0.6504, 0.3095], ["Al", 0.6046, 0.0179, 0.4056], ["O", 0.9557, 0.6421, 0.5907], ["O", 0.9167, 0.517, 0.7052], ["O", 0.5811, 0.5695, 0.5968], ["O", 0.8829, 0.5837, 0.7974], ["O", 0.2976, 0.4173, 0.5212], ["O", 0.2723, 0.1386, 0.5207], ["Al", 0.6661, 0.3517, 0.4986], ["Al", 0.127, 0.904, 0.3094], ["O", 0.1387, 0.6392, 0.6445], ["O", 0.8461, 0.9237, 0.448], ["O", 0.9901, 0.3382, 0.3214], ["O", 0.93, 0.1868, 0.5227], ["Ta", 0.6929, 0.7719, 0.7311], ["O", 0.3819, 0.2244, 0.7725], ["O", 0.793, 0.1188, 0.4118], ["O", 0.9086, 0.0713, 0.6571], ["Al", 0.8567, 0.8403, 0.5082], ["Al", 0.5434, 0.4096, 0.6252], ["Al", 0.1128, 0.7831, 0.6213], ["O", 0.7294, 0.412, 0.4164], ["Al", 0.9554, 0.6932, 0.7327], ["O", 0.8029, 0.3593, 0.8593], ["Al", 0.3566, 0.7613, 0.3194], ["Al", 0.9176, 0.4924, 0.427], ["O", 0.5187, 0.1082, 0.3972], ["O", 0.7632, 0.6064, 0.3092], ["O", 0.8551, 0.4601, 0.5038], ["O", 0.3589, 0.5822, 0.625], ["Al", 0.6034, 0.8142, 0.3035], ["O", 0.6459, 0.3729, 0.581], ["O", 0.0151, 0.8547, 0.3733], ["O", 0.5287, 0.5348, 0.3887], ["O", 0.0167, 0.8479, 0.5142], ["Al", 0.9175, 0.9439, 0.3814], ["O", 0.7279, 0.7738, 0.8185], ["O", 0.696, 0.2289, 0.7681], ["O", 0.6428, 0.8001, 0.6596], ["O", 0.3624, 0.8485, 0.6836], ["Al", 0.4017, 0.1181, 0.8245], ["O", 0.8315, 0.9493, 0.5524], ["O", 0.7736, 0.6548, 0.5042], ["O", 0.0007, 0.8548, 0.2591], ["Al", 0.2749, 0.4069, 0.5958], ["H", 0.3692, 0.3508, 0.2963], ["H", 0.617, 0.6951, 0.2177], ["H", 0.5092, 0.9565, 0.2512], ["H", 0.2259, 0.5902, 0.245], ["H", 0.9852, 0.1776, 0.8354], ["H", 0.2448, 0.8069, 0.9154], ["H", 0.6695, 0.0223, 0.8904], ["H", 0.7768, 0.2613, 0.8666]]}, "definitions": "The barrier for holes is the channel's valence edge less the insulator's, and that for electrons is the insulator's conduction edge less the channel's. By our own rule, the glass's valence edge passes over one filled level for every 20 anions, which in oxides usually puts it 0.2 to 0.7 eV under the highest, and with nitrogen can put it further. Its conduction edge passes over up to as many empty levels that are spread over fewer than ten atoms.", "run_times": ["r²SCAN and HSE06 on the channel in our DFT code, 2 runs (3 to 12 atoms): 8 to 30 s each on 16 vCPUs (AMD EPYC, Intel Xeon).", "melt, quench and vibrations of the glass with PET-MAD, 6 runs (120 atoms): 1,662 to 2,682 s each on 4 vCPUs (AMD EPYC).", "r²SCAN relaxation of the glass in our DFT code, 6 runs (120 atoms): 97 to 299 s each on 16 vCPUs (AMD EPYC, Intel Xeon).", "levels of the glass in our DFT code, once with HSE06 and twice with dielectric-dependent PBE0, 6 runs (120 atoms): 149 to 371 s each on 16 vCPUs (AMD EPYC, Intel Xeon).", "melt and quench of the film with PET-MAD, 16 runs (142 atoms): 1,902 to 4,614 s each on 4 vCPUs (AMD EPYC).", "relaxation of the sheet on the film with PET-MAD and D3, 16 runs (178 atoms): 431 to 839 s each on 4 vCPUs (AMD EPYC).", "r²SCAN+rVV10 relaxation of the stack in our DFT code, 16 runs (178 atoms): 46 to 203 s each on 16 vCPUs (AMD EPYC, Intel Xeon)."]}